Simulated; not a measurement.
{"property": "capture of carriers at a defect's level", "host": "β-Ga₂O₃", "formula": "Ga2O3", "space_group": "C2/m", "defect": "Ca on a site of Ga next to a vacancy of O", "symbol": "Ca_Ga–v_O", "level": "(0/-1)", "lies_on": "site 1 of O's 3 kinds (3 Ga at a mean 1.91 Å in the crystal) and site 2 of Ga's 2 kinds (6 O at a mean 2.00 Å in the crystal)", "method": "Every value is calculated by DFT, and not measured, in our plane-wave PAW DFT code. Each is under its method's name: the screened hybrid HSE06; DD-r²SCAN, which is r²SCAN with a share of 1/ε∞ = 0.265 of unscreened exact exchange; the middle-range hybrid HISS; or plain r²SCAN, whose gap is too narrow. The cell has 170 sites, on r²SCAN's lattice, with one mean-value k-point and smooth cutoffs centred on 510 eV (HSE06 and HISS) and 540 eV (DD-r²SCAN and r²SCAN). Each charge's start came from a search of many sites, shapes and spins in r²SCAN and HSE06, on an earlier build. HSE06 relaxed those starts. To find two states that a downhill path joins, one charge's structure is then given the other charge and relaxed. Each method relaxed both states at those spins, and followed each along the line through the minima, with closed shells kept unpolarised. Lower electronic states were searched for at both minima's structures, and not at the other points. The points take a looser SCF tolerance than the default, which moved a test's energy by under 0.2 meV. Where the carrier leaves its orbital on the defect, the difference of the two curves is extended as a straight line. Levels have Kumagai and Oba's correction (Phys. Rev. B 89, 195205), and count from that method's own band edges. The ions beyond the cell are added, as a second vibration that a point charge displaces, to the relaxation energies, Huang–Rhys factors, light, barriers and cross-sections. Cross-sections follow Alkauskas, Yan and Van de Walle (Phys. Rev. B 90, 075202), on each method's anharmonic curves. All take HSE06's electron–phonon coupling with the bands within 26 meV of the edge, uncorrected for the cell's charge, and a point charge's Sommerfeld factor at HSE06's harmonic mean mass. That analysis is by our own code. There is no spin–orbit coupling, dispersion term, vibrational entropy or narrowing of the gap by vibrations.", "lab_check": {"result": "This kind missed most of the marks that were set before it was compared with measurements. Only its levels passed. The figures are HSE06's, mostly for Si, Ge and GaN, and no gate oxide or silicon nitride was checked.", "levels": "Passed in HSE06 and DD-r²SCAN, and missed in the other two. 55 of 57 were found, and missed by 0.13 eV on average (10% of the gap), and by up to 0.67. DD-r²SCAN's missed by 0.13, HISS's by 0.18 and r²SCAN's by 0.28. Differences within a host missed by 0.14 eV, which is 90% of their mean size, though those over 0.2 eV had the right sign in 93% of pairs. The only three in oxides (Ga₂O₃ and ZnO) were all about 0.4 eV too shallow (34 to 71% of their depth). HSE06's gaps of GaN and AlN are 8% too narrow, and the other hybrids' 5 to 16% too wide. Oxides' gaps may be further off.", "relaxation_energies": "Missed. 20 were too large by 0.17 eV on average (53% of the measured mean), as an offset and not a factor, and the other hybrids' were larger still. In GaN about 0.07 eV of that comes from how the measured ones are defined. Changes within a host were good to 28%, and those over 0.1 eV had the right sign in 96% of pairs. Ten phonon energies were 37% too low, largely as they leave out the ions beyond the cell.", "light": "Missed. All 16 energies were too low, by 0.45 eV on average (17%; DD-r²SCAN's missed by 12% and HISS's by 11%) and by up to 1.3 in ZnO, though changes over 0.2 eV within a host all had the right sign. Ten widths in GaN were within 11% on average, but their order was unreliable.", "cross_sections": "Missed badly. 30 of 44 got a value. The 16 that release under three times their relaxation energy were off by a median factor of 10, and by up to 10⁵. The other 14 were off by a median factor of about 6,000, and by up to 10¹⁰ or more, nearly all too low, as were all 7 at attractive centres.", "barriers": "Missed. The cross-sections' own had a value for only 11, which missed by 0.02 eV on average, or as much as their size. Of the 16 classical barriers on the curves, 8 were under 0.1 eV, and the rest were 0.12 to 2.3 eV. So a high barrier or a small cross-section here doesn't show that the real capture is slow."}, "known_error": "A random sample, of 69 levels of 25 defects, was repeated in HSE06 in a cell about twice as large, at one k-point. In gaps over 2 eV the levels moved by 0.3% of the gap on average, the relaxation energies by 1.5% of their mean and the barriers by 5% of theirs. In narrower gaps those were 1.3%, 7% and 27%, the last mostly in a few cases. Cross-sections typically moved under twofold, but at worst by over 10⁵ (in Ge). By the later, fuller set of those repeats, about one in nine distances between the minima, and one in seven Huang–Rhys factors, moved by 10% or more. Searching 26 crossings in all coordinates changed their barriers by about 20% of their mean, and lowered 5 by over 0.1 eV. In a small cell, VASP's HSE06 repeated 172 sums of the two relaxation energies to 0.3% of their mean in the wider gaps, and to 0.5% in the narrower. In one more it ended in another electronic state, and was 55% higher. A barrier that rests on an extended curve is rough. Searching 61 defects again, with three times the random moves, found a lower state at 7 of their 183 stable charges (4%).", "definitions": "Q is the mass-weighted distance along the straight line from the higher charge's minimum (x = 0) to the lower's (x = 1). A charge's relaxation energy is its energy at the other's structure above its own minimum. Its phonon energy is from the cell's curvature along Q about that minimum, and its Huang–Rhys factor counts the phonons in its relaxation. A barrier on the curves is the least classical energy at which the two states meet, with the carrier at its band's edge. Tunnelling or a crossing off the line can make a real activation energy far lower, and a repulsive centre's field adds to it. Marcus's is (released − λ)²/4λ, for the mean relaxation energy λ, where the two are within twofold. A capture is inverted if it releases more than the final charge's relaxation energy. Light's energies are vertical ones, between the level and that band's edge. They're given where they lie in the gap and both charges keep the carrier on the defect, and don't show that it glows. A width is at half height, for a Gaussian. It takes one vibration along the line for all those in the cell, and so is narrower than they would give wherever soft and stiff ones both take part. A cross-section is for direct capture by many phonons alone, into one final structure, and is the coefficient over √(3kT/m), with the density-of-states mass. It leaves out capture through excited or hydrogen-like states, other vibrations, Auger capture and light, so a real one can be far larger. The carrier is taken to be in its band, though many oxides trap holes by themselves. A host's atom between the sites, with an empty site beside it, has sometimes just swung aside by about 1 Å, with its bonds whole. A small v is a vacancy.", "notes_with_values_in_HSE06_unless_they_name_another_method": ["In this host HSE06 traps a hole with no defect, about 0.24 eV from its band's edge. So a defect binds one only by as much as its level is deeper than that.", "Some of these results are doubtful; see the notes after them."], "band_gap_eV": {"HSE06": 4.21, "DD-r²SCAN": 5.54, "HISS": 5.39, "r²SCAN": 3.02}, "level_above_valence_band_eV": {"HSE06": 3.2, "DD-r²SCAN": 4.06, "HISS": 3.99, "r²SCAN": 2.31}, "distance_between_the_minima_u½Å": {"HSE06": 4.36, "DD-r²SCAN": 4.2, "HISS": 4.37, "r²SCAN": 4.29}, "longest_move_of_an_atom_Å": {"HSE06": 0.34, "DD-r²SCAN": 0.34, "HISS": 0.35, "r²SCAN": 0.33}, "part_of_each_relaxation_energy_from_ions_beyond_the_cell_eV": 0.3, "states": [{"charge": 0, "net_spin_μB": 1, "structure_in_HSE06": "One Ca lies on a 6-fold site of Ga, with 5 O at 2.14 to 2.31 Å. A 3-fold site of O is empty, 1.85 Å from the Ca.", "relaxation_energy_eV": {"HSE06": 1.43, "DD-r²SCAN": 1.48, "HISS": 1.58, "r²SCAN": 1.31}, "phonon_energy_meV": {"HSE06": 22, "DD-r²SCAN": 24, "HISS": 24, "r²SCAN": 22}, "Huang_Rhys_factor": {"HSE06": 55.0, "DD-r²SCAN": 54.0, "HISS": 58.0, "r²SCAN": 51.0}}, {"charge": -1, "net_spin_μB": 0, "structure_in_HSE06": "One Ca lies on a 6-fold site of Ga, with 5 O at 2.15 to 2.30 Å. A 3-fold site of O is empty, 1.89 Å from the Ca.", "relaxation_energy_eV": {"HSE06": 1.18, "DD-r²SCAN": 1.25, "HISS": 1.32, "r²SCAN": 1.06}, "phonon_energy_meV": {"HSE06": 22, "DD-r²SCAN": 23, "HISS": 23, "r²SCAN": 21}, "Huang_Rhys_factor": {"HSE06": 44.0, "DD-r²SCAN": 45.0, "HISS": 49.0, "r²SCAN": 40.0}}], "electron_capture": {"reaction": "Ca_Ga–v_O(0) + e⁻ → Ca_Ga–v_O(-1)", "centre": "neutral", "energy_released_eV": {"HSE06": 1.01, "DD-r²SCAN": 1.48, "HISS": 1.4, "r²SCAN": 0.71}, "barrier_on_the_curves_eV": {"HSE06": 0.01, "DD-r²SCAN": 0.01, "HISS": 0.0, "r²SCAN": 0.04}, "Marcus's_barrier_eV": {"HSE06": 0.02, "DD-r²SCAN": 0.0, "HISS": 0.0, "r²SCAN": 0.05}, "emitted_light_eV": {"DD-r²SCAN": 0.23, "HISS": 0.07}, "absorbed_light_that_frees_the_carrier_eV": {"HSE06": 2.44, "DD-r²SCAN": 2.96, "HISS": 2.97, "r²SCAN": 2.02}, "doubts_on_the_cross_section": "A value over 1.6e-13 cm² passes what s-wave scattering allows at 300 K, so it only shows that the capture is very fast.", "direct_multiphonon_cross_section_at_300_K_cm²": {"HSE06": 2.4e-13, "DD-r²SCAN": 2.2e-13, "HISS": 3.2e-13, "r²SCAN": 7.6e-14}, "its_range_among_the_hybrids_in_decades": 0.2, "in_HSE06": {"coupling_eV_per_u½Å": 0.12, "coupling_taken_at": "Ca_Ga–v_O(-1)", "Sommerfeld_factor_at_300_K": 1.0, "coefficient_at_300_K_cm³_per_s": 5.4e-06, "cross_section_cm²": {"150 K": 3.8e-13, "450 K": 1.8e-13}, "its_activation_energy_near_300_K_eV": -0.02}}, "hole_capture": {"reaction": "Ca_Ga–v_O(-1) + h⁺ → Ca_Ga–v_O(0)", "centre": "attractive", "energy_released_eV": {"HSE06": 3.2, "DD-r²SCAN": 4.06, "HISS": 3.99, "r²SCAN": 2.31}, "barrier_rests_on_an_extended_curve_in": "DD-r²SCAN and HISS", "Marcus's_barrier_eV": {"HSE06": 0.69, "DD-r²SCAN": 1.33, "HISS": 1.12, "r²SCAN": 0.27}, "emitted_light_eV": {"HSE06": 1.77, "DD-r²SCAN": 2.58, "HISS": 2.42, "r²SCAN": 1.01}, "its_width_at_0_K_eV": {"HSE06": 0.52, "DD-r²SCAN": 0.54, "HISS": 0.55, "r²SCAN": 0.5}, "absorbed_light_that_frees_the_carrier_eV": {"DD-r²SCAN": 5.32, "HISS": 5.32}, "doubts_on_the_cross_section": "An attractive centre often captures much faster through its hydrogen-like states.", "direct_multiphonon_cross_section_at_300_K_cm²": {"HSE06": 1.2e-20, "DD-r²SCAN": "under 1e-24", "HISS": 1.7e-24, "r²SCAN": 1.5e-16}, "in_HSE06": {"coupling_eV_per_u½Å": 0.0047, "coupling_taken_at": "Ca_Ga–v_O(0)", "Sommerfeld_factor_at_300_K": 28.0, "coefficient_at_300_K_cm³_per_s": 7.5e-14, "cross_section_cm²": {"150 K": 6.2e-22, "450 K": 1.6e-19}, "its_activation_energy_near_300_K_eV": 0.15}}, "agreement_between_methods": {"the_level_lies": {"in the gap's upper half": "HSE06, DD-r²SCAN, HISS and r²SCAN"}, "the_lower_barrier_on_the_curves_is": {"the electron's": "HSE06, DD-r²SCAN, HISS and r²SCAN"}, "the_electron's_capture_is": {"not inverted": "HSE06 and r²SCAN", "inverted": "DD-r²SCAN and HISS"}, "the_hole's_capture_is": {"inverted": "HSE06, DD-r²SCAN, HISS and r²SCAN"}, "range_of_λ_among_the_hybrids_as_percent_of_its_mean": 10}, "atoms_in_HSE06": {"orbital_that_takes_the_carrier": "By Löwdin's projections at x = 0.5 and one k-point, which can make like atoms differ, it has 43% on Ga1 (mostly p), 11% on Ga2 (mostly p), 6% on O8 (mostly p) and 6% on O7 (mostly p), and 5% on the half of the atoms that is furthest from the defect.", "bonds_and_near_distances_that_change_most_Å_from_0_to_-1": ["Ga1–Ga2 3.617 → 2.988", "Ga1–Ca1 3.208 → 3.011", "Ga2–O10 1.905 → 2.083", "Ga2–Ca1 3.236 → 3.087", "Ga1–O9 1.860 → 1.991", "Ga1–O7 1.851 → 1.953", "Ga2–O5 1.948 → 2.025", "Ga1–O8 1.836 → 1.905", "O6–Ga3 2.164 → 2.097"], "shortest_distances_between_a_vacancy's_neighbours_Å": ["Ga–Ca 3.21 → 3.01 (3.30 in the perfect crystal)", "Ga–Ca 3.24 → 3.09 (3.04 in the perfect crystal)", "Ga–Ga 3.62 → 2.99 (3.30 in the perfect crystal)"], "columns": "atom | place at x = 0, in Å from the defect's middle | move to x = 1, in Å | moments at x = 0 and 1, in μB | Bader charges likewise", "nearest_atoms": ["Ca1 | -0.18 0.75 0.51 | -0.01 0.02 0.03 | 0.12 0.00 | 1.56 1.55", "Ga1 | -0.27 -0.76 -2.32 | 0.07 -0.10 0.32 | 0.42 0.00 | 1.36 0.97", "O1 | -2.31 0.76 0.25 | -0.02 0.00 0.02 | 0.00 0.00 | -1.37 -1.37", "O2 | 0.29 2.54 -0.64 | 0.01 0.01 0.00 | 0.00 0.00 | -1.37 -1.37", "O3 | 1.87 0.73 1.41 | 0.00 0.02 0.01 | 0.00 0.00 | -1.37 -1.37", "Ga2 | -0.26 -2.46 0.87 | 0.07 0.15 -0.26 | 0.06 0.00 | 1.96 1.78", "O4 | -0.32 2.42 2.10 | 0.00 0.02 0.02 | 0.00 0.00 | -1.36 -1.36", "O5 | -0.33 -0.93 2.08 | 0.01 0.01 0.00 | 0.01 0.00 | -1.36 -1.36", "O6 | 1.68 -2.27 1.28 | 0.04 -0.01 0.00 | 0.01 0.00 | -1.35 -1.35", "O7 | -1.27 0.79 -2.51 | 0.02 -0.06 0.04 | 0.07 0.00 | -1.33 -1.34", "O9 | 1.06 -0.75 -3.62 | -0.02 -0.02 0.07 | 0.04 0.00 | -1.34 -1.35", "O10 | -0.35 -3.88 2.14 | 0.01 0.06 -0.10 | 0.00 0.00 | -1.35 -1.35", "Ga3 | 1.59 -3.83 2.79 | -0.03 0.03 -0.06 | 0.00 0.00 | 2.04 2.05"]}, "curves_in_HSE06": {"columns": "x | Q in u½Å | the cell's energy in eV above its own minimum, of Ca_Ga–v_O(0) | of Ca_Ga–v_O(-1). Brackets mark a point that the curve leaves out, as one charge's electrons are changing their state there or before it, and a dash one that wasn't obtained.", "points": ["-1.54 | -6.70 | 2.573 | (4.184)", "-1.12 | -4.88 | 1.393 | (3.059)", "-0.73 | -3.19 | 0.599 | (2.200)", "-0.35 | -1.54 | 0.140 | 1.474", "0.00 | 0.00 | 0.000 | 0.882", "0.25 | 1.09 | 0.071 | 0.527", "0.50 | 2.18 | 0.284 | 0.247", "0.75 | 3.27 | 0.639 | 0.065", "1.00 | 4.36 | 1.136 | 0.000", "1.37 | 5.97 | 2.127 | 0.164", "1.70 | 7.39 | 3.242 | 0.634", "2.00 | 8.72 | (4.404) | 1.447", "2.28 | 9.96 | – | 2.669"]}, "host_crystal": {"primitive_cell_Å": ["0.0000 3.0398 0.0000", "-1.3888 0.0000 5.6410", "6.1283 -1.5199 0.0022"], "supercell_matrix": [[-2, -2, -1], [-4, 1, 0], [1, -1, -2]], "nearest_image_Å": 12.6, "means_over_directions_in_r²SCAN": {"optical_permittivity": 3.78, "static_permittivity": 11.0, "mean_longitudinal_optical_phonon_meV": 80}, "masses_of_one_band_and_valley_in_HSE06": {"electron": {"density_of_states": 0.27, "harmonic_mean": 0.27}, "hole": {"density_of_states": 3.7, "harmonic_mean": 3.6}}}, "notes_on_the_results": {"notes_with_values_in_HSE06_unless_they_name_another_method": ["Ca_Ga–v_O(0) is never the lowest charge (a negative U), by at least 0.47 eV: +1 and -1 are equal at 3.03 eV from the valence band's edge, though their lowest states and its own aren't all on one kind of site.", "This Ca_Ga–v_O(-1) lies 0.64 eV above the lowest that was found at that charge, which lies on site 2 of Ga's 2 kinds (6 O at a mean 2.00 Å in the crystal) and site 3 of O's 3 kinds (3 Ga at a mean 1.87 Å in the crystal). The level between the two charges' lowest states, which needs a change of site, is at 2.56 eV from the valence band's edge."]}, "run_times": ["HSE06 relaxation and search for lower electronic states in our DFT code, 4 runs (169 atoms): 22 to 28 s each on one H100.", "HSE06 in our DFT code: both charges' relaxations, the points of both curves, and the searches for lower electronic states (169 atoms): 173 s on one H100.", "HSE06 relaxation of the perfect supercell, and band edges in the primitive cell, in our DFT code (170 atoms): 19 s on one H200.", "HSE06 electron–phonon couplings with the band edges in our DFT code (169 atoms): 152 s on one H100.", "DD-r²SCAN in our DFT code: both charges' relaxations, the points of both curves, and the searches for lower electronic states (169 atoms): 230 s on one H100.", "DD-r²SCAN relaxation of the perfect supercell, and band edges in the primitive cell, in our DFT code (170 atoms): 17 s on one H200.", "HISS in our DFT code: both charges' relaxations, the points of both curves, and the searches for lower electronic states (169 atoms): 242 s on one H100.", "HISS relaxation of the perfect supercell, and band edges in the primitive cell, in our DFT code (170 atoms): 51 s on one H200.", "r²SCAN in our DFT code: both charges' relaxations, the points of both curves, and the searches for lower electronic states (169 atoms): 785 s on 32 vCPUs (AMD EPYC 9755).", "r²SCAN relaxation of the perfect supercell, and band edges in the primitive cell, in our DFT code (170 atoms): 20 s on 32 vCPUs (AMD EPYC)."]}